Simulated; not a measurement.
{"formula": "Mn2PtBr8", "space_group": "C2/m", "property": "magnetic ordering temperature, exchange couplings and magnons", "method": {"name": "r²SCAN+U+rVV10 (U = 1.7 eV on Mn) fit to collinear orders' energies, with a classical Monte Carlo", "program": "The DFT code and UppASD 6.0.2", "known_error": "On oxides and fluorides with a U it was mostly too low, and came within a quarter of the measured ordering temperature for 7 of 9 in our first test but only 1 of 11 in a second, where it gave 0.1 to 2 times the measured one, and it was far too high for a ferromagnetic iodide."}, "notes": ["These values belong to the calculated collinear order, which may well not be the real one, and another order would have others.", "The couplings are from the energies of collinear orders, with the relaxed crystal held. 19 runs were made, in cells of up to 22 atoms. The k-meshes have 16 to 36 points.", "The Curie–Weiss temperature is much rougher than an ordering temperature, and can have the wrong sign where couplings compete.", "A coupling's neighbours are the number of such pairs that an atom of its first site has, on average.", "With the same couplings, quantum spins S would have mean-field and Curie–Weiss temperatures (S + 1)/S times as large as these classical ones.", "With a U the couplings and magnons may still be too strong. Classical spins order too low, which can hide that in the temperature.", "The values leave out spin–orbit coupling.", "The remaining notes are on the crystal's structure and ground state.", "In our tests on five chlorides and bromides, the gap in r²SCAN with a U was up to 1.5 eV too narrow.", "r²SCAN+U+rVV10 can choose the wrong magnetic order, or give one to a crystal that really has none."], "caution": "Some of these results are doubtful; see the notes after them.", "structure": {"cell": {"a": 13.706, "b": 7.131, "c": 6.643, "beta": 92.14}, "sites": [["Mn", "4i", 0.1538, 0, 0.4694], ["Pt", "2a", 0, 0, 0], ["Br", "4i", 0.1649, 0, 0.8539], ["Br", "4i", 0.3258, 0, 0.3884], ["Br", "8j", 0.0597, 0.2433, 0.244]], "relaxed_in": "r²SCAN+U+rVV10 (U = 1.7 eV on Mn)", "starting_structure": "a calculated one from the Alexandria database"}, "values": {"neel_temperature_K": null, "mean_field_temperature_K": null, "curie_weiss_temperature_K": -16, "model_keeps_the_order": null, "magnon_bandwidth_meV": null, "mean_spins_with_what_they_induce_μB": {"Mn": 5.0}, "chief_couplings": [{"pair": "Mn–Mn", "distance_Å": 4.25, "neighbours": 1, "spins": "opposed", "J_meV": -0.9}, {"pair": "Mn–Mn", "distance_Å": 4.44, "neighbours": 2, "spins": "half opposed", "J_meV": -0.38}, {"pair": "Mn–Mn", "distance_Å": 6.64, "neighbours": 2, "spins": "parallel", "J_meV": -0.08}, {"pair": "Mn–Mn", "distance_Å": 7.13, "neighbours": 2, "spins": "opposed", "J_meV": -0.35}, {"pair": "Mn–Mn", "distance_Å": 7.4, "neighbours": 1, "spins": "opposed", "J_meV": -1.16}, {"pair": "Mn–Mn", "distance_Å": 7.73, "neighbours": 4, "spins": "half opposed", "J_meV": -0.09}, {"pair": "Mn–Mn", "distance_Å": 7.73, "neighbours": 2, "spins": "half opposed", "J_meV": -0.05}]}, "ground_state": {"method": "r²SCAN+U+rVV10", "program": "dft", "energy_above_hull_meV_per_atom": 77, "magnetic_order": "antiferromagnetic"}, "notes_on_the_results": {"notes": ["They are fitted to E = −Σ J e·e over pairs of unit vectors, so a positive J favours parallel spins. There are 7 couplings, out to 7.7 Å, which take in those of longer bonds. The fit misses the energies by 0.06 meV per spin, where those energies span 3.4 meV per spin. So large a misfit could hide weak couplings that matter, so the results are rough.", "All of one atom's couplings add up to: Mn +2.61 meV. In such a sum each counts as positive where it favours this order. In the model, parallel spins lie 3.4 meV per spin above this order, with the structure held.", "Cooled in UppASD, the model ends in a spiral or canted state, 0.02 meV per spin below this order. That gain is 1.7% of the cooled state's energy. In that state the Mn–Mn pairs at 4.44 Å that are parallel in this order have a mean cosine of −0.17, and the Mn–Mn pairs at 4.44 Å that are opposed in this order have a mean cosine of −0.17. The gain is under twice what the fit misses its own energies by, so it doesn't show which state is really lower.", "In a classical Monte Carlo (UppASD) the cooled state orders at 4.3 K, against 10 K in mean field. Since that state isn't the collinear order that was calculated, neither of its temperatures is given as a value."]}, "run_times": {"this_property": ["r²SCAN+U+rVV10 single point, 17 runs (22 atoms, spin-polarised): from 9 s to 35 s (both of those: 18 k-points) on 16 vCPUs (Intel Xeon), summing to 5.1 min.", "r²SCAN+U+rVV10 single point, 2 runs (11 atoms, 36 k-points, spin-polarised): 33 to 45 s each on 4 vCPUs (Intel Xeon).", "UppASD, classical Heisenberg Monte Carlo temperature scan with the model's ground state (4 spins and 28 couplings per cell, supercells of some thousands of spins): 43 s on 16 vCPUs (Intel Xeon).", "Together these used 99 vCPU-minutes."]}}